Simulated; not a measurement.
{"formula": "La6RuZn5", "space_group": "Immm", "property": "orbital make-up of the electronic states", "method": {"name": "r²SCAN, with Löwdin's projections of the states", "program": "our DFT code", "known_error": "In our tests on 61 crystals, our DFT code and VASP agreed within 0.05 eV on a centre and 1 point on a share nine times in ten, but another choice of orbitals often changes a share by 10 to 60% of itself, and typically moves a centre by 0.1 eV, or by 0.3 for an early metal's d and 0.7 for a metal's p."}, "notes": ["Our DFT code projects the states on free atoms' orbitals, made orthogonal by Löwdin's method, and our own script averages over energy, so counts and shares are approximate.", "A shell's centre is the mean energy of the middle 80% of its filled states, over all its element's atoms, and its marks are the means around their 10% and 90% points. Its count includes its share of the bonds, so a formally empty shell has one too.", "In our tests against measurement (in arXiv:1505.05245 and arXiv:2007.11150), r²SCAN put the d states of Zn and Cd 1.6 to 3.2 eV too high.", "Energies are from the Fermi level, and states are counted down to −12 eV, or −17 for La 5d and Zn 3d. A shell may have gaps between its marks, so its centre is a mean and needn't be a level. Weight in a distant band can pull a mark far out, and the centre too.", "Densities of states are of both spins, and are converged to about 5%, except beside narrow peaks and in dips. Those at the Fermi level are averaged over about 0.1 eV, so beside a steep edge they take in its tail.", "The rest of the states lies in shells that aren't named, such as most elements' outer s, or in no orbital, as between the atoms. Most metals' empty p shells aren't projected on, so their neighbours' counts and shares take in part of that weight.", "The d shell of La is wide enough to take in part of the neighbours' states, so its weight in the filled states and at the Fermi level can be too high.", "The f shell of La is empty in the free atom, so its count is mixed in from other states, and its weight in the filled states and at the Fermi level depends much on the projection."], "structure": {"cell": {"a": 5.265, "b": 7.452, "c": 15.712}, "sites": [["La", "4g", 0, 0.2366, 0], ["La", "8l", 0, 0.2614, 0.3431], ["Ru", "2b", 0, 0.5, 0.5], ["Zn", "2c", 0.5, 0.5, 0], ["Zn", "4i", 0, 0, 0.1823], ["Zn", "4j", 0.5, 0, 0.3288]], "relaxed_in": "r²SCAN", "starting_structure": "a calculated one from the Alexandria database"}, "values": {"filled_shells": {"La 5d": {"electrons_per_atom": 2.6, "centre_eV": -1.7, "lower_mark_eV": -4.4, "upper_mark_eV": -0.3}, "La 4f": {"electrons_per_atom": 0.2, "centre_eV": -1.07, "lower_mark_eV": -3.3, "upper_mark_eV": -0.2}, "Ru 4d": {"electrons_per_atom": 7.4, "centre_eV": -1.74, "lower_mark_eV": -2.2, "upper_mark_eV": -1.0}, "Zn 3d": {"electrons_per_atom": 9.9, "centre_eV": -7.2, "lower_mark_eV": -7.3, "upper_mark_eV": -7.1}}, "states_at_the_fermi_level_per_eV_per_atom": 0.75, "mean_states_per_eV_per_atom_in_ranges_from_the_fermi_level": {"−1.5 to 0 eV": 0.76, "−0.3 to 0 eV": 0.77, "0 to 0.3 eV": 0.73, "0 to 1.5 eV": 0.93}, "shares_at_the_fermi_level_percent": {"La 5d": 63, "La 4f": 8, "Ru 4d": 5, "Zn 3d": 1, "the rest": 23}, "states_at_the_fermi_level_per_eV_per_atom_of_its_element": {"La 5d": 0.94, "La 4f": 0.13, "Ru 4d": 0.42, "Zn 3d": 0.013}}, "ground_state": {"method": "r²SCAN", "program": "our DFT code", "energy_above_hull_meV_per_atom": 30, "magnetic_order": "none"}, "notes_on_the_results": {"notes": ["Within 1.5 eV of the Fermi level the density of states, per eV and atom and averaged over about 0.1 eV, is highest (1.85) at the upper end of that range. Within 1.5 eV of the Fermi level it is lowest (0.54) at −1.30 eV."]}, "run_times": {"this_property": ["Our DFT code, r²SCAN single point with density of states (12 atoms, 7×7×7 k-mesh, 13×13×13 k-mesh for the density of states): 69 s on 16 vCPUs (AMD EPYC)."]}}